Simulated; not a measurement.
{"formula": "Li3PdNp2S6", "space_group": "C2/m", "property": "effective masses", "method": {"name": "r²SCAN without spin–orbit coupling or phonons, as the bare bands' conductivity masses, averaged over each edge's carriers at 300 K", "program": "The DFT code and BoltzTraP2 26.3.1"}, "notes": ["A carrier's mass is the harmonic mean over directions.", "The distance to the next band is the least at one k-point, among the states within 0.1 eV of the edge.", "The masses are averaged over magnetic domains.", "The moments are held in their order, which a real crystal may have lost at 300 K. Another order, even of nearly the same energy, can halve or double a heavy mass.", "In reality an actinide's 5f bands are much changed by spin–orbit coupling and by correlation, which are left out, so the figures for any edge that is made of them are only a rough guide.", "The remaining notes are on the crystal's structure and ground state.", "A partly filled 5f shell has several states in r²SCAN, and a calculation can end in one that is up to 0.1 eV per atom above the lowest, with another gap and another ranking of the magnetic orders.", "The ground state's moments on neptunium are the spins alone, without the orbital moments that spin–orbit coupling brings. The real moments on neptunium, and their order, may be quite different, or they may vanish.", "r²SCAN puts the filled 5f levels of neptunium too high and the empty ones too low, so the real gap may be much wider than r²SCAN's.", "r²SCAN can choose the wrong magnetic order, or give one to a crystal that really has none."], "caution": "Some of these results are doubtful; see the notes after them.", "structure": {"cell": {"a": 6.761, "b": 11.266, "c": 6.696, "beta": 111.74}, "sites": [["Li", "2a", 0, 0, 0], ["Li", "4g", 0, 0.3441, 0], ["Pd", "2d", 0, 0.5, 0.5], ["Np", "4h", 0, 0.1667, 0.5], ["S", "4i", 0.2325, 0, 0.773], ["S", "8j", 0.2518, 0.1624, 0.2606]], "relaxed_in": "r²SCAN", "starting_structure": "a calculated one from the Alexandria database"}, "values": {"electron_mass_mₑ": 8.6, "electron_masses_by_direction_mₑ": {"along b": 5.6, "normal to the bc plane": 8.3, "along c": 19}, "electron_density_of_states_mass_mₑ": 11, "effective_density_of_conduction_states_at_300_K_per_cm3": 9e+20, "distance_to_the_next_conduction_band_of_its_spin_eV": 0.03, "hole_mass_mₑ": 6.4, "hole_masses_by_direction_mₑ": {"along b": 5.1, "at 6° from [101]": 5.9, "at 6° from [10−1]": 9.7}, "hole_density_of_states_mass_mₑ": 6.8, "effective_density_of_valence_states_at_300_K_per_cm3": 4.5e+20, "distance_to_the_next_valence_band_of_its_spin_eV": 0.0}, "ground_state": {"method": "r²SCAN", "program": "dft", "energy_above_hull_meV_per_atom": 90, "magnetic_order": "antiferromagnetic"}, "notes_on_the_results": {"notes": ["The gap of these bands, 0.46 eV, is well under HSE06's, 1.38, but HSE06 can overstate the gaps of such compounds, so either may be the nearer.", "The real crystal may be a metal, without these band edges.", "The magnetic cell is twice as large as the crystal's primitive cell. That folds the bands, so the next band can be the same one, brought from another wavevector.", "The remaining notes are on the crystal's structure and ground state.", "A further run with spin–orbit coupling ended with markedly other moments than the ground state's, which may or may not be the coupling's doing."], "on_the_method": {"known_error": "We have no test on magnets or on bands as narrow as its electrons' and holes', whose masses depend strongly on the functional, and whose real carriers often hop as small polarons."}}, "run_times": {"this_property": ["r²SCAN single point with band energies, 6 runs (24 atoms, 96 k-points, spin-polarised): from 8.8 min (bands at 2 k-points) to 15 min (bands at 55 k-points) on 16 vCPUs (Intel Xeon), summing to 72 min.", "BoltzTraP2, band interpolation and Boltzmann transport (24 atoms, 16 bands, 577 irreducible k-points): 6 s on 4 vCPUs (AMD EPYC).", "Together these used 19 vCPU-hours."]}}